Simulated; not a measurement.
{"formula": "Mg10Si3O14(OH)4", "space_group": "Pnn2", "property": "cell", "units": {"volume": "Å³ per atom"}, "notes": ["A calculated cell leaves out zero-point and thermal expansion, unless its method names them.", "A method without structure_from relaxed the crystal itself. Its time sums all of its runs on this crystal, with any search of magnetic orders. A method with structure_from starts from that ground state, whose runs its time leaves out, and so does one with relaxed_again_from, which then relaxes the crystal by its own method. Runs on elements and free atoms, which many crystals share, are mostly left out too. Machines differ, so like runs' times can differ severalfold. K-points are counted before symmetry."], "calculated": {"the local density approximation": [{"method": "LDA", "program": "our DFT code", "values": {"volume": 8.6}, "vCPU_hours": 0.66, "longest_run": "Our DFT code, LDA relaxation (70 atoms, 16 k-points, 7 steps): 35 s on 16 vCPUs (Intel Xeon)"}], "GGAs": [{"method": "AM05", "program": "VASP 6.6.1", "values": {"volume": 8.99}}, {"method": "BLYP", "program": "our DFT code", "values": {"volume": 9.35}, "vCPU_hours": 1.1, "longest_run": "Our DFT code, BLYP single point with band energies (70 atoms, 16 k-points, bands at 46 k-points): 79 s on 16 vCPUs (AMD EPYC)"}, {"method": "PBE", "program": "our DFT code", "values": {"volume": 9.19}, "vCPU_hours": 0.62, "longest_run": "Our DFT code, PBE relaxation (70 atoms, 12 k-points, 10 steps): 33 s on 16 vCPUs (AMD EPYC)"}, {"method": "PBEsol", "program": "our DFT code", "values": {"volume": 8.93}, "vCPU_hours": 0.79, "longest_run": "Our DFT code, PBEsol single point with band energies (70 atoms, 16 k-points, bands at 46 k-points): 39 s on 16 vCPUs (Intel Xeon)"}, {"method": "revPBE", "program": "our DFT code", "values": {"volume": 9.42}, "vCPU_hours": 0.79, "longest_run": "Our DFT code, revPBE single point (70 atoms, 16 k-points, spin-polarised): 43 s on 16 vCPUs (AMD EPYC)"}, {"method": "RPBE", "program": "our DFT code", "values": {"volume": 9.49}, "vCPU_hours": 0.68, "longest_run": "Our DFT code, RPBE single point (70 atoms, 16 k-points, spin-polarised): 25 s on 16 vCPUs (AMD EPYC)"}, {"method": "PBEsol, at 300 K with vibrations, on the crystal relaxed again in that", "program": "Our DFT code; the learned potential PET-OMAD; the learned potential PET-MAD; the learned potential PET-OMat", "relaxed_again_from": "r²SCAN", "calculation": "quasi-harmonic phonons", "notes": ["Learned potentials only chose its wavevectors and screened its stability."], "values": {"volume": 9.07}, "details": {"volume": "and 8.93 without them"}, "vCPU_hours": 16, "longest_run": "Our DFT code, PBEsol single point (140 atoms, 8 k-points): 41 s on 16 vCPUs (Intel Xeon)"}], "GGAs with dispersion forces": [{"method": "BEEF-vdW", "program": "VASP 6.6.1", "values": {"volume": 9.29}}, {"method": "optB86b-vdW", "program": "VASP 6.6.1", "values": {"volume": 9.02}}, {"method": "optB88-vdW", "program": "VASP 6.6.1", "values": {"volume": 9.05}}, {"method": "PBE+D3", "program": "our DFT code", "values": {"volume": 8.94}, "vCPU_hours": 0.92, "longest_run": "Our DFT code, PBE+D3 single point with band energies (70 atoms, 16 k-points, bands at 46 k-points): 62 s on 16 vCPUs (AMD EPYC)"}, {"method": "rev-vdW-DF2", "program": "VASP 6.6.1", "values": {"volume": 9.04}}, {"method": "revPBE+D3", "program": "our DFT code", "values": {"volume": 8.91}, "vCPU_hours": 0.8, "longest_run": "Our DFT code, revPBE+D3 relaxation (70 atoms, 16 k-points, 7 steps): 33 s on 16 vCPUs (AMD EPYC)"}, {"method": "rVV10", "program": "VASP 6.6.1", "values": {"volume": 9.18}}, {"method": "vdW-DF-cx", "program": "VASP 6.6.1", "values": {"volume": 9.01}}, {"method": "vdW-DF2", "program": "VASP 6.6.1", "values": {"volume": 9.42}}, {"method": "vdW-DF3-opt2", "program": "VASP 6.6.1", "values": {"volume": 8.99}}], "meta-GGAs": [{"method": "LAK", "program": "VASP 6.6.1", "values": {"volume": 8.89}}, {"method": "MS2", "program": "VASP 6.6.1", "values": {"volume": 8.85}}, {"method": "revTPSS", "program": "VASP 6.6.1", "values": {"volume": 9.01}}, {"method": "r²SCAN", "program": "our DFT code", "values": {"volume": 8.88}, "vCPU_hours": 0.96, "longest_run": "Our DFT code, r²SCAN relaxation (70 atoms, 16 k-points, 7 steps): 45 s on 16 vCPUs (Intel Xeon)"}, {"method": "r²SCAN", "program": "VASP 6.6.1", "values": {"volume": 8.83}}, {"method": "r²SCAN+D3", "program": "our DFT code", "values": {"volume": 8.77}, "vCPU_hours": 0.91, "longest_run": "Our DFT code, r²SCAN+D3 relaxation (70 atoms, 12 k-points, 10 steps): 75 s on 16 vCPUs (AMD EPYC)"}, {"method": "r²SCAN+D4", "program": "our DFT code", "values": {"volume": 8.81}, "vCPU_hours": 0.88, "longest_run": "Our DFT code, r²SCAN+D4 single point (70 atoms, 16 k-points, spin-polarised): 53 s on 16 vCPUs (Intel Xeon)"}, {"method": "r²SCAN+rVV10", "program": "our DFT code", "values": {"volume": 8.81}, "vCPU_hours": 0.91, "longest_run": "Our DFT code, r²SCAN+rVV10 relaxation (70 atoms, 12 k-points, 10 steps): 46 s on 16 vCPUs (AMD EPYC)"}, {"method": "SCAN", "program": "VASP 6.6.1", "values": {"volume": 8.78}}, {"method": "r²SCAN, at 300 K with vibrations", "program": "Our DFT code; the learned potential PET-OMAD; the learned potential PET-MAD; the learned potential PET-OMat", "structure_from": "r²SCAN", "calculation": "quasi-harmonic phonons", "notes": ["Learned potentials only chose its wavevectors and screened its stability."], "values": {"volume": 9.01}, "details": {"volume": "and 8.88 without them"}, "vCPU_hours": 21, "longest_run": "Our DFT code, r²SCAN single point (140 atoms, 8 k-points): 64 s on 16 vCPUs (Intel Xeon)"}], "hybrid functionals": [{"method": "B3LYP", "program": "our DFT code", "values": {"volume": 9.03}, "vCPU_hours": 1.6, "longest_run": "Our DFT code, B3LYP relaxation (70 atoms, 6 k-points, 5 steps): 55 s on 16 vCPUs (AMD EPYC)"}, {"method": "HSE06", "program": "our DFT code", "values": {"volume": 8.88}, "vCPU_hours": 1.7, "longest_run": "Our DFT code, HSE06 relaxation (70 atoms, 6 k-points, 4 steps): 56 s on 16 vCPUs (AMD EPYC)"}, {"method": "HSE06+D3", "program": "our DFT code", "values": {"volume": 8.62}, "vCPU_hours": 2.0, "longest_run": "Our DFT code, HSE06+D3 relaxation (70 atoms, 6 k-points, 6 steps): 1.9 min on 16 vCPUs (Intel Xeon)"}, {"method": "HSEsol", "program": "our DFT code", "values": {"volume": 8.7}, "vCPU_hours": 5.0, "longest_run": "Our DFT code, HSEsol relaxation (70 atoms, 6 k-points, 5 steps): 11 min on 16 vCPUs (Intel Xeon)"}, {"method": "PBE0", "program": "our DFT code", "values": {"volume": 8.88}, "vCPU_hours": 1.8, "longest_run": "Our DFT code, PBE0 relaxation (70 atoms, 6 k-points, 4 steps): 83 s on 16 vCPUs (AMD EPYC)"}, {"method": "r²SCAN0", "program": "our DFT code", "values": {"volume": 8.7}, "vCPU_hours": 1.8, "longest_run": "Our DFT code, r²SCAN0 relaxation (70 atoms, 6 k-points, 6 steps): 77 s on 16 vCPUs (AMD EPYC)"}, {"method": "r²SCANh", "program": "our DFT code", "values": {"volume": 8.8}, "vCPU_hours": 2.0, "longest_run": "Our DFT code, r²SCANh relaxation (70 atoms, 6 k-points, 5 steps): 73 s on 16 vCPUs (AMD EPYC)"}]}, "without_a_value": [{"methods": ["OFR2 in VASP"], "why": "Our set-up doesn't run it."}, {"methods": ["AFQMC on the volume, on r²SCAN in our DFT code"], "why": "Our set-up doesn't run it: Its cell has over 168 electrons to be walked, which is too many for the memory that a run is given here."}], "notes_on_the_results": {"notes": ["The starting structure is a published one from the Crystallography Open Database, whose coordinates are uncertain, with 70 atoms in the primitive cell."], "notes_on_several_methods": [{"methods": "all", "note": "Its relaxed structure has space group Pnnm."}]}}